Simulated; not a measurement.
{"formula": "Sc4Ni2RhZn", "space_group": "R-3m", "property": "Bader charges", "method": {"name": "r²SCAN, with Bader's analysis of the density", "program": "our DFT code", "known_error": "In our tests on over 100 crystals, our DFT code's and VASP's mean charges of an element differed by 0.01 e in the median, and by about 0.3 e at most, in perchlorates, where our DFT code's match a calculation with all the electrons."}, "notes": ["A Bader charge is not an oxidation state: in a salt it's usually smaller, and in an alloy it also counts how the atoms share the space.", "Our own script averages the atoms' charges, and gives any maximum of the density on a bond between two like atoms of a non-metal or metalloid to those atoms.", "Electrons between the atoms, as in an electride, count as an atom's unless the density has a maximum there."], "structure": {"cell": {"a": 4.537, "c": 22.314}, "sites": [["Sc", "6c", 0, 0, 0.1226], ["Sc", "6c", 0, 0, 0.3732], ["Ni", "6c", 0, 0, 0.2505], ["Rh", "3a", 0, 0, 0], ["Zn", "3b", 0, 0, 0.5]], "relaxed_in": "r²SCAN", "starting_structure": "a calculated one from the Alexandria database"}, "values": {"mean_charges_e": {"Sc": 1.51, "Ni": -1.45, "Rh": -1.95, "Zn": -1.18}, "mean_basin_volumes_Å3": {"Sc": 11.0, "Ni": 21.1, "Rh": 25.1, "Zn": 21.4}}, "ground_state": {"method": "r²SCAN", "program": "our DFT code", "energy_above_hull_meV_per_atom": 17, "magnetic_order": "none"}, "run_times": {"this_property": ["Our DFT code, r²SCAN single point with Bader charges (8 atoms, 864 k-points): 26 s on 4 vCPUs (AMD EPYC)."]}}